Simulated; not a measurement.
{"formula": "LiBaB9O15", "space_group": "R-3c", "property": "the gap in a hybrid that is tuned to an exact condition in this crystal", "method": {"name": "an optimally tuned hybrid, starting from the crystal as relaxed in r²SCAN", "program": "Our DFT code; Quantum ESPRESSO 7.5 and the patched development version 8.0dev_s227 for the tuning; Wannier90 4.0.3", "run_in": "an optimally tuned hybrid with spin–orbit coupling", "in_general": "It is a PBE-based variant of Wing et al.'s hybrid (arXiv:2012.03278). Exact exchange has a share 1/ε∞ at long range. At short range it is tuned until removing an electron from a valence Wannier function costs its level's depth. Elements beyond Ni bring spin–orbit coupling. On 16 simple solids' measured cells, ours missed measured gaps by 0.13 eV on average, 0.4 at worst, allowing for omitted zero-point motion. Quantum ESPRESSO gives the energies, Wannier90 the function, pydefect the images' term and our DFT code the bands. Our own scripts find the share and the function's level and spread, and take spin–orbit coupling and off-mesh edges from a simpler hybrid.", "caveats": ["With r²SCAN's permittivity in place of a hybrid's, this version's gaps lay 0.1 eV under the published method's on average in 16 solids, and 0.3 eV under at most."]}, "notes": ["The crystal as relaxed in r²SCAN was calculated, with no atom moved, in a hybrid based on PBE whose share of exact exchange changes smoothly with the distance between electrons, from one value to another, and is half-way at 1.3 Å. That distance, set by a range parameter of 0.2 per bohr, is held fixed. Quantum ESPRESSO and Wannier90 tuned the share, and our DFT code gave the bands.", "The share at short range was tuned on a Wannier function of the topmost isolated valence bands (45 per formula unit), the one whose mean level was highest in a first trial. Its centre is at O, and its spread is 0.86 Å².", "This is the gap of a rigid lattice. Zero-point motion narrows MgO's by 0.5 eV and LiF's by 1.2 (Miglio et al., arXiv:2011.12765; Engel et al., arXiv:2205.04265)."], "values": {"band_gap_by_the_optimally_tuned_hybrid_in_eV": 9.62, "excess_of_the_least_direct_gap_over_the_band_gap_by_the_optimally_tuned_hybrid_in_eV": 0, "tuned_share_of_exact_exchange_at_short_range_in_%": 37.3, "spread_of_the_Wannier_function_that_it's_tuned_on_in_Å²": 0.86}, "structure": {"cell": {"a": 11.019, "c": 17.066}, "sites": [["Li", "6a", 0, 0, 0.25], ["Ba", "6b", 0, 0, 0], ["B", "18e", 0.4309, 0, 0.25], ["B", "36f", 0.0652, 0.2688, 0.1888], ["O", "18e", 0.1725, 0, 0.25], ["O", "36f", 0.0158, 0.2686, 0.9723], ["O", "36f", 0.1056, 0.5513, 0.7936]], "relaxed_in": "r²SCAN", "starting_structure": "a measured one from the Crystallography Open Database"}, "notes_on_the_results": {"notes": ["At long range the share is 41.7%, the inverse of the electronic permittivity, which by perturbation theory in r²SCAN is 2.40, the mean of the principal values 2.38, 2.38 and 2.43.", "In exact theory, taking an electron out of the highest filled level costs just that level's depth. A solid's bands are too spread out to show whether a hybrid obeys this, so it is asked of the function. In a cell of 52 atoms, with 1.02 eV added for the hole's periodic images, taking the electron out cost 0.02 eV more than the depth at a share of 37%, and 0.17 eV less than the depth at a share of 41%. A straight line through those gives the tuned share, 37.3%. An error of a tenth in the images' term would move that by 2.2 points.", "Band gap in the tuned hybrid, with spin–orbit coupling: 9.62 eV, direct, at Γ. Without the coupling the band gap is the same. The change that the coupling makes was found on a coarser k-mesh."]}, "run_times": {"this_calculation": ["Our DFT code, r²SCAN DFPT permittivity and Born charges with their ground state (52 atoms, 3×3×3 k-mesh, further k-points of its own for the field's response): 15 s on 16 vCPUs (AMD EPYC).", "pydefect, image-charge correction: 3 s on 4 vCPUs (AMD EPYC).", "Our DFT code, PBE-based global hybrid single point with band energies, 2 runs (52 atoms, bands at 3 k-points): 3.2 min (9 k-points) and 6.5 min (3×3×3 k-mesh) on 16 vCPUs (Intel Xeon).", "Our DFT code, range-separated hybrid single point, 2 runs (52 atoms): 3.8 min (9 k-points) and 8.3 min (3×3×3 k-mesh) on 16 vCPUs (Intel Xeon).", "Our DFT code, r²SCAN+SOC single point with band energies (52 atoms, 3×3×3 k-mesh, with a search for the band edges over many further k-points): 30 s on 16 vCPUs (Intel Xeon).", "Our DFT code, PBE-based global hybrid+SOC single point (52 atoms, 9 k-points): 3.5 min on 32 vCPUs (AMD EPYC)."]}}